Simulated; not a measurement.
{"formula": "Rb5P2Br2", "space_group": "Cmce", "property": "band gap", "method": {"name": "HSE06, without phonons or spin–orbit coupling", "program": "dft", "known_error": "We have no test on such magnets, and in our tests on 44 magnetic insulators of 3d metals HSE06 missed the measured gap by 0.7 eV on average."}, "notes": ["Whether the gap is direct is judged in the zone of the magnetic cell, which is twice as large as the crystal's primitive cell and folds its bands.", "The remaining notes are on the crystal's structure and ground state.", "r²SCAN+rVV10 can choose the wrong magnetic order, or give one to a crystal that really has none."], "values": {"band_gap_eV": 0.72, "gap_type": "indirect, but nearly direct", "least_direct_gap_eV": 0.74, "sizes_of_the_largest_moments_within_atomic_spheres_μB": {"P": 0.14}}, "structure": {"cell": {"a": 17.696, "b": 8.517, "c": 8.533}, "sites": [["Rb", "4a", 0, 0, 0], ["Rb", "16g", 0.1371, 0.176, 0.325], ["P", "8f", 0, 0.0905, 0.5905], ["Br", "8d", 0.2073, 0, 0]], "relaxed_in": "r²SCAN+rVV10", "starting_structure": "a calculated one from the Alexandria database"}, "ground_state": {"method": "r²SCAN+rVV10", "program": "dft", "energy_above_hull_meV_per_atom": 15, "band_gap_eV": 0.21, "magnetic_order": "antiferromagnetic"}, "notes_on_the_results": {"notes": ["The remaining notes are on the crystal's structure and ground state.", "Each spin is spread over several atoms or lies between them. The spin density's absolute value adds up to 1.08 μB per formula unit, and the moments within atomic spheres, without their signs, to 0.31. The state that counts as parallel spins has a net moment of 1.00 μB per formula unit."]}, "run_times": {"this_property": ["HSE06 single point with band energies, 2 runs (36 atoms, 4 k-points, spin-polarised): 86 s (bands at 6 k-points) and 2.1 min (bands at 7 k-points) on 32 vCPUs (Intel Xeon)."]}}